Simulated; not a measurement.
{"formula": "K3RuH7", "space_group": "Fmm2", "property": "Mössbauer parameters", "of": {"nucleus": "99Ru"}, "method": {"name": "r²SCAN", "program": "dft", "known_error": "In our tests its isomer shifts missed 11 measured ones by 0.06 mm/s on average, of a range of 1.9."}, "notes": ["The parameters are for atoms at rest. Velocities are for the γ ray of 89.4 keV. The coupling is eQVzz, for the excited level's tabulated quadrupole moment Q of +231 mb (Stone, IAEA, INDC(NDS)-0833, 2021).", "The isomer shift is against Ru metal, from the density at the nucleus by a straight line that is fitted to the measured shifts of 11 sites. Four of those are complex ions, which we calculated in salts of our own choice. We haven't compared this nucleus's calculated couplings with measured ones.", "The remaining notes are on the crystal's structure and ground state.", "The gap in r²SCAN is typically 20 to 30% too narrow, by our tests."], "structure": {"cell": {"a": 8.333, "b": 8.812, "c": 8.164}, "sites": [["K", "4a", 0, 0, 0], ["K", "8b", 0.25, 0.25, 0.2373], ["Ru", "4a", 0, 0, 0.4822], ["H", "4a", 0, 0, 0.6872], ["H", "8c", 0, 0.1955, 0.4827], ["H", "8d", 0.1111, 0, 0.3171], ["H", "8d", 0.1918, 0, 0.5375]], "relaxed_in": "r²SCAN", "starting_structure": "a calculated one from the Alexandria database"}, "values": {"sites": {"Ru": {"isomer_shift_mm_per_s": -0.12, "quadrupole_coupling_mm_per_s": -0.74, "Vzz_1e21_V_per_m2": -9.6, "asymmetry": 0.07, "Vzz_axis": "along b (towards a neighbouring H)"}}}, "ground_state": {"method": "r²SCAN", "program": "dft", "energy_above_hull_meV_per_atom": 7, "magnetic_order": "none"}, "notes_on_the_results": {"notes": ["By Löwdin's projections, Ru's d orbitals hold 7.51 electrons, and dxy + dx²−y² − (dxz + dyz)/2 − dz² is −0.53, with z along the axis of Vzz. These counts move charge from anions to cations, so they compare only between sites with like neighbours, and to about 0.03 electron. A positive imbalance makes Vzz more positive, but uneven p orbitals, which aren't counted, often outweigh it.", "The remaining notes are on the crystal's structure and ground state.", "The crystal lies 7 meV per atom above another structure of this formula, one built by analogy with a form of Na₃RuH₇, in space group P4_2/mnm."]}, "run_times": {"this_property": ["r²SCAN single point with electric field gradients (11 atoms, 245 k-points): 13 s on 4 vCPUs (Intel Xeon).", "r²SCAN single point (11 atoms, 245 k-points): 16 s on 4 vCPUs (Intel Xeon).", "Together these used 1.9 vCPU-minutes."]}}